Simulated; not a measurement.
{"formula": "Cs2(N3)Br", "space_group": "P4/mbm", "property": "Seebeck coefficient against doping and temperature", "of": {"carriers": "electrons"}, "method": {"name": "Boltzmann equation at a constant relaxation time, on r²SCAN's bands with spin–orbit coupling and without rVV10", "program": "The DFT code and BoltzTraP2 26.3.1", "known_error": "In our only tests with gaps over 1 eV in r²SCAN, on three oxides and TiCoSb, whose gaps reach 2.2 eV, it fell short of all 14 measured coefficients, typically by a third. Our checks add no k-points between the lines that a note describes, so a value can occasionally be off by several times what they show, above all where many bands cross near an edge, as in a supercell."}, "notes": ["Each mass is that of one parabolic band with as many electrons and the same conductivity or Seebeck coefficient.", "The values without an axis are for grains of all orientations side by side.", "While one sign of carrier conducts, the coefficient depends on how the relaxation time changes with energy, and not on its length. The second set of values has scattering in proportion to the density of states, which in doped crystals missed measurements by more, nearly always falling short, and sometimes had the wrong sign.", "Doping only moves the Fermi level in the static crystal's bands, which is crude at 10²¹ per cm³. Phonon drag and polarons are left out, and whether the crystal can be so doped or so heated isn't calculated.", "The remaining notes are on the crystal's structure and ground state.", "r²SCAN makes azides too stable beside N₂. So an azide can seem stable though the real one would release energy by giving off N₂.", "The gap in r²SCAN+rVV10 is typically 20 to 30% too narrow, by our tests."], "values": {"net_doping_per_cm3": [1e+18, 1e+19, 1e+20, 1e+21], "seebeck_coefficient_microvolt_per_K": {"300 K": [-454, -260, -97, -42], "600 K": [-551, -354, -174, -81], "900 K": [-623, -426, -240, -114]}, "seebeck_coefficient_with_scattering_by_density_of_states_microvolt_per_K": {"300 K": [-407, -215, -63, -13], "600 K": [-492, -295, -114, -9], "900 K": [-543, -345, -156, -21]}, "seebeck_coefficient_by_axis_microvolt_per_K": {"a": {"300 K": [-454, -260, -98, -45], "600 K": [-554, -357, -178, -82], "900 K": [-627, -430, -244, -111]}, "c": {"300 K": [-453, -259, -94, -9], "600 K": [-539, -342, -157, -74], "900 K": [-602, -405, -218, -136]}}, "conductivity_over_relaxation_time_1e18_per_ohm_m_s": {"300 K": [0.039, 0.39, 3.7, 29], "600 K": [0.037, 0.37, 3.5, 28], "900 K": [0.034, 0.34, 3.3, 26]}, "conductivity_over_relaxation_time_by_axis_1e18_per_ohm_m_s": {"a": {"300 K": [0.048, 0.48, 4.6, 39], "600 K": [0.046, 0.45, 4.4, 37], "900 K": [0.042, 0.42, 4.1, 34]}, "c": {"300 K": [0.022, 0.22, 2.1, 7.6], "600 K": [0.02, 0.2, 1.9, 8.7], "900 K": [0.017, 0.17, 1.6, 9.7]}}, "fermi_level_above_the_conduction_band_bottom_eV": {"300 K": [-0.07, -0.01, 0.1, 0.36], "600 K": [-0.2, -0.08, 0.07, 0.34], "900 K": [-0.36, -0.17, 0.02, 0.31]}, "conductivity_mass_in_electron_masses": {"300 K": [0.71, 0.72, 0.75, 0.98], "600 K": [0.76, 0.76, 0.79, 1.0], "900 K": [0.83, 0.83, 0.86, 1.1]}, "seebeck_mass_in_electron_masses": {"300 K": [0.73, 0.74, 0.75, 1.4], "600 K": [0.78, 0.78, 0.82, 1.4], "900 K": [0.91, 0.91, 0.97, 1.4]}, "highest_power_factor_over_relaxation_time_1e10_W_per_m_K2_s": {"300 K": 5.1, "600 K": 18, "900 K": 34}, "doping_at_that_power_factor_per_cm3": {"300 K": 1e+21, "600 K": 1e+21, "900 K": 1e+21}, "seebeck_coefficient_at_that_power_factor_microvolt_per_K": {"300 K": -42, "600 K": -81, "900 K": -114}, "with_a_coefficient_of_at_least_100_microvolt_per_K": {"highest_power_factor_over_relaxation_time_1e10_W_per_m_K2_s": {"300 K": 3.7, "600 K": 15}, "doping_at_that_power_factor_per_cm3": {"300 K": 6e+19, "600 K": 5e+20}, "seebeck_coefficient_at_that_power_factor_microvolt_per_K": {"300 K": -131, "600 K": -100}}, "gap_of_these_bands_eV": 4.49}, "structure": {"cell": {"a": 6.266, "c": 8.15}, "sites": [["Cs", "4e", 0, 0, 0.2462], ["N", "2c", 0, 0.5, 0.5], ["N", "4h", 0.1329, 0.6329, 0.5], ["Br", "2d", 0, 0.5, 0]], "relaxed_in": "r²SCAN+rVV10", "starting_structure": "a calculated one from the Materials Cloud three-dimensional crystals database, as copied in the data set Massive Atomic Diversity"}, "ground_state": {"method": "r²SCAN+rVV10", "program": "dft", "energy_above_hull_meV_per_atom": 0, "magnetic_order": "none"}, "notes_on_the_results": {"notes": ["The bands have a gap of 4.49 eV, against a gap of 4.49 eV without spin–orbit coupling.", "Within 0.3 eV of their bottom, the conduction bands have minima at Z (one valley) and at a point near k = (0, 0, 0.12) (2 valleys, 0.27 eV higher). Here k is in the reciprocal axes of the conventional cell. Valleys with a barrier of under 15 meV between them count as one. Where two bands cross, the interpolation can make the crossing look like a valley.", "The sums count the calculated bands' states within 1.2 eV of the band edges, with BoltzTraP2's limit on the Fermi function's argument (fd._FD_XMAX) set to 60. For the second set, our script finds the mean squared velocity at each energy in bins of 0.005 meV, on up to eight randomly shifted k-meshes.", "BoltzTraP2 interpolated the bands from 192 k-points that symmetry leaves distinct, and misses further points near the edges by about 1 meV. The crystal's lattice planes lie up to 8.1 Å apart, so each k-point near a band edge was put on a line of 12 across the zone, at right angles to those planes. As a check, the sums were repeated with lines of half as many, and with a Fourier series that is smoother from one line to the next, each time with other random shifts. That changes the given tables of Seebeck coefficients and conductivities by 5% or less, with a coefficient's size taken as at least 86 μV/K and at most 500.", "The highest power factor is sought among the dopings of 10¹⁷ to 10²¹ per cm³ that give the coefficient the carriers' own sign, and leave the Fermi level within 0.5 eV of the gap. At 300, 600 and 900 K it is still rising at one of those limits. At 300 and 600 K its coefficient is under 100 μV/K in size, so the carriers' own conduction of heat would leave a poor thermoelectric."]}, "run_times": {"this_property": ["r²SCAN single point, 2 runs (12 atoms): 7 s (36 k-points) and 8 s (108 k-points) on 4 vCPUs (AMD EPYC).", "r²SCAN single point with band energies (12 atoms, 36 k-points, bands at 65 k-points): 6 s on 16 vCPUs (AMD EPYC).", "r²SCAN single point with band energies (12 atoms, 36 k-points, bands at 17 k-points): 7 s on 4 vCPUs (AMD EPYC).", "r²SCAN+SOC single point with band energies, 3 runs (12 atoms, 36 k-points): from 8 s (bands at 19 k-points) to 12 s (bands at 52 k-points) on 16 vCPUs (AMD EPYC), summing to 29 s.", "r²SCAN+SOC single point with band energies (12 atoms, 36 k-points, bands at 131 k-points): 3.6 min on 16 vCPUs (Intel Xeon).", "BoltzTraP2, band interpolation and Boltzmann transport, 3 runs (12 atoms, 16 bands): from 19 s (192 irreducible k-points) to 25 s (130 irreducible k-points) on 4 vCPUs (AMD EPYC), summing to 69 s.", "BoltzTraP2, band interpolation and search for valleys (12 atoms, 16 bands, 67 irreducible k-points): 2 s on 4 vCPUs (AMD EPYC).", "Together these used 73 vCPU-minutes."]}}